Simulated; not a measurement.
{"series": "Ions by the loss of NHMe from Sn(NHMe)X3, in the gas", "what_changes": "the ligand X", "about": "These values are gathered from the members' own records, and the series may have further members that aren't given here. A pair of members is compared in the methods that have both. The methods disagree on it if two put it in opposite orders, each by more than any stated margin, and it's otherwise too close to tell if one is within that margin. Signs are counted likewise. A percentage is null where the mean size is within the margin. Agreement between methods doesn't show that they're right.", "quantities": [{"quantity": "the threshold at 0 K of dissociative attachment, with the electron on what is lost, in eV", "methods_and_checks": ["A threshold is the least energy that an electron has to bring for the parts at rest, with no barrier or resonance calculated, and a negative one means that the step gives out energy. Single points in PySCF, in a triple-zeta basis with diffuse functions (quadruple zeta for CCSD(T)), on ωB97X-D3(BJ) structures, with a shared spin–orbit shift and, unless the value is vertical, zero-point energy. A member may never have been made. Each ion has the lowest form that any start reached. Other isomers weren't searched for, and may lie lower. Thresholds of attachment aren't checked against measurements."], "members": [{"member": "e⁻ + SnH3(NHMe) → SnH3 + NHMe⁻ (X = H)", "ωB97M-V": 2.4, "PBE0-D3(BJ)": 2.4, "r²SCAN-D4": 2.29, "B2GP-PLYP-D3(BJ)": 2.46, "CCSD(T)": 2.42}, {"member": "e⁻ + SnMe3(NHMe) → SnMe3 + NHMe⁻ (X = Me)", "ωB97M-V": 2.58, "PBE0-D3(BJ)": 2.55, "r²SCAN-D4": 2.44, "B2GP-PLYP-D3(BJ)": 2.61, "CCSD(T)": 2.62}, {"member": "e⁻ + SnCl3(NHMe) → SnCl3 + NHMe⁻ (X = Cl)", "ωB97M-V": 2.34, "PBE0-D3(BJ)": 2.3, "r²SCAN-D4": 2.19, "B2GP-PLYP-D3(BJ)": 2.38, "CCSD(T)": 2.42}], "agreement": {"margin": 0.05, "all methods": {"on_each_member's_sign": {"agree": 3, "disagree": 0}, "on_each_pair's_order": {"agree": 2, "disagree": 0, "too_close_to_tell": 1}}, "PBE0-D3(BJ) against ωB97M-V": {"on_each_member's_sign": {"agree": 3, "disagree": 0}, "on_each_pair's_order": {"agree": 3, "disagree": 0}, "mean_difference": -0.0233, "mean_absolute_difference_as_percent_of_the_mean_size": 1.0, "mean_absolute_difference_in_changes_between_members_as_percent_of_their_mean_size": 16.7}, "r²SCAN-D4 against ωB97M-V": {"on_each_member's_sign": {"agree": 3, "disagree": 0}, "on_each_pair's_order": {"agree": 3, "disagree": 0}, "mean_difference": -0.133, "mean_absolute_difference_as_percent_of_the_mean_size": 5.5, "mean_absolute_difference_in_changes_between_members_as_percent_of_their_mean_size": 16.7}, "B2GP-PLYP-D3(BJ) against ωB97M-V": {"on_each_member's_sign": {"agree": 3, "disagree": 0}, "on_each_pair's_order": {"agree": 3, "disagree": 0}, "mean_difference": 0.0433, "mean_absolute_difference_as_percent_of_the_mean_size": 1.8, "mean_absolute_difference_in_changes_between_members_as_percent_of_their_mean_size": 12.5}, "CCSD(T) against ωB97M-V": {"on_each_member's_sign": {"agree": 3, "disagree": 0}, "on_each_pair's_order": {"agree": 2, "disagree": 0, "too_close_to_tell": 1}, "mean_difference": 0.0467, "mean_absolute_difference_as_percent_of_the_mean_size": 1.9, "mean_absolute_difference_in_changes_between_members_as_percent_of_their_mean_size": 25.0}}}, {"quantity": "the threshold at 0 K of dissociative ionisation, in eV", "methods_and_checks": ["A threshold is the least energy that an electron has to bring for the parts at rest, with no barrier or resonance calculated, and a negative one means that the step gives out energy. Single points in PySCF, in a triple-zeta basis with diffuse functions (quadruple zeta for CCSD(T)), on ωB97X-D3(BJ) structures, with a shared spin–orbit shift and, unless the value is vertical, zero-point energy. A member may never have been made. Each ion has the lowest form that any start reached. Other isomers weren't searched for, and may lie lower. The check that follows covers only the members that are marked as within it. On 16 measured thresholds of dissociative ionisation (of halomethanes, three hydrides and three carbonyls), ωB97M-V is off by a mean of 0.25 eV (2.1%), which passes the limit of 3% that was set beforehand, as do its trends."], "members": [{"member": "e⁻ + SnH3(NHMe) → SnH3⁺ + NHMe + 2 e⁻ (X = H)", "ωB97M-V": 10.35, "PBE0-D3(BJ)": 10.3, "r²SCAN-D4": 10.28, "B2GP-PLYP-D3(BJ)": 10.38, "CCSD(T)": 10.48}, {"member": "e⁻ + SnMe3(NHMe) → SnMe3⁺ + NHMe + 2 e⁻ (X = Me)", "ωB97M-V": 9.27, "PBE0-D3(BJ)": 9.12, "r²SCAN-D4": 9.09, "B2GP-PLYP-D3(BJ)": 9.26, "CCSD(T)": 9.41}, {"member": "e⁻ + SnCl3(NHMe) → SnCl3⁺ + NHMe + 2 e⁻ (X = Cl)", "ωB97M-V": 11.4, "PBE0-D3(BJ)": 11.27, "r²SCAN-D4": 11.22, "B2GP-PLYP-D3(BJ)": 11.42, "CCSD(T)": 11.5}], "agreement": {"margin": 0.05, "all methods": {"on_each_member's_sign": {"agree": 3, "disagree": 0}, "on_each_pair's_order": {"agree": 3, "disagree": 0}}, "PBE0-D3(BJ) against ωB97M-V": {"on_each_member's_sign": {"agree": 3, "disagree": 0}, "on_each_pair's_order": {"agree": 3, "disagree": 0}, "mean_difference": -0.11, "mean_absolute_difference_as_percent_of_the_mean_size": 1.1, "mean_absolute_difference_in_changes_between_members_as_percent_of_their_mean_size": 4.7}, "r²SCAN-D4 against ωB97M-V": {"on_each_member's_sign": {"agree": 3, "disagree": 0}, "on_each_pair's_order": {"agree": 3, "disagree": 0}, "mean_difference": -0.143, "mean_absolute_difference_as_percent_of_the_mean_size": 1.4, "mean_absolute_difference_in_changes_between_members_as_percent_of_their_mean_size": 5.2}, "B2GP-PLYP-D3(BJ) against ωB97M-V": {"on_each_member's_sign": {"agree": 3, "disagree": 0}, "on_each_pair's_order": {"agree": 3, "disagree": 0}, "mean_difference": 0.0133, "mean_absolute_difference_as_percent_of_the_mean_size": 0.2, "mean_absolute_difference_in_changes_between_members_as_percent_of_their_mean_size": 1.9}, "CCSD(T) against ωB97M-V": {"on_each_member's_sign": {"agree": 3, "disagree": 0}, "on_each_pair's_order": {"agree": 3, "disagree": 0}, "mean_difference": 0.123, "mean_absolute_difference_as_percent_of_the_mean_size": 1.2, "mean_absolute_difference_in_changes_between_members_as_percent_of_their_mean_size": 1.9}}}, {"quantity": "the threshold at 0 K of dissociative attachment, with the electron on what remains, in eV", "methods_and_checks": ["A threshold is the least energy that an electron has to bring for the parts at rest, with no barrier or resonance calculated, and a negative one means that the step gives out energy. Single points in PySCF, in a triple-zeta basis with diffuse functions (quadruple zeta for CCSD(T)), on ωB97X-D3(BJ) structures, with a shared spin–orbit shift and, unless the value is vertical, zero-point energy. A member may never have been made. Each ion has the lowest form that any start reached. Other isomers weren't searched for, and may lie lower. Thresholds of attachment aren't checked against measurements."], "members": [{"member": "e⁻ + SnH3(NHMe) → SnH3⁻ + NHMe (X = H)", "ωB97M-V": 0.93, "PBE0-D3(BJ)": 0.84, "r²SCAN-D4": 0.7, "B2GP-PLYP-D3(BJ)": 1.0, "CCSD(T)": 0.97}, {"member": "e⁻ + SnMe3(NHMe) → SnMe3⁻ + NHMe (X = Me)", "ωB97M-V": 1.4, "PBE0-D3(BJ)": 1.35, "r²SCAN-D4": 1.17, "B2GP-PLYP-D3(BJ)": 1.41, "CCSD(T)": 1.42}, {"member": "e⁻ + SnCl3(NHMe) → SnCl3⁻ + NHMe (X = Cl)", "ωB97M-V": -1.36, "PBE0-D3(BJ)": -1.41, "r²SCAN-D4": -1.54, "B2GP-PLYP-D3(BJ)": -1.39, "CCSD(T)": -1.27}], "agreement": {"margin": 0.05, "all methods": {"on_each_member's_sign": {"agree": 3, "disagree": 0}, "on_each_pair's_order": {"agree": 3, "disagree": 0}}, "PBE0-D3(BJ) against ωB97M-V": {"on_each_member's_sign": {"agree": 3, "disagree": 0}, "on_each_pair's_order": {"agree": 3, "disagree": 0}, "mean_difference": -0.0633, "mean_absolute_difference_as_percent_of_the_mean_size": 5.1, "mean_absolute_difference_in_changes_between_members_as_percent_of_their_mean_size": 1.4}, "r²SCAN-D4 against ωB97M-V": {"on_each_member's_sign": {"agree": 3, "disagree": 0}, "on_each_pair's_order": {"agree": 3, "disagree": 0}, "mean_difference": -0.213, "mean_absolute_difference_as_percent_of_the_mean_size": 17.3, "mean_absolute_difference_in_changes_between_members_as_percent_of_their_mean_size": 1.8}, "B2GP-PLYP-D3(BJ) against ωB97M-V": {"on_each_member's_sign": {"agree": 3, "disagree": 0}, "on_each_pair's_order": {"agree": 3, "disagree": 0}, "mean_difference": 0.0167, "mean_absolute_difference_as_percent_of_the_mean_size": 3.0, "mean_absolute_difference_in_changes_between_members_as_percent_of_their_mean_size": 3.6}, "CCSD(T) against ωB97M-V": {"on_each_member's_sign": {"agree": 3, "disagree": 0}, "on_each_pair's_order": {"agree": 3, "disagree": 0}, "mean_difference": 0.05, "mean_absolute_difference_as_percent_of_the_mean_size": 4.1, "mean_absolute_difference_in_changes_between_members_as_percent_of_their_mean_size": 2.5}}}]}